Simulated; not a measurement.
{"formula": "Gd2PoS2", "space_group": "P-3m1", "property": "effective masses", "method": {"name": "r²SCAN+rVV10 without spin–orbit coupling or phonons, as the bare bands' conductivity masses, averaged over each edge's carriers at 300 K", "program": "The DFT code and BoltzTraP2 26.3.1", "known_error": "We have no test on magnets, whose masses depend strongly on the functional."}, "notes": ["A carrier's mass is the harmonic mean over directions.", "The distance to the next band is the least at one k-point, among the states within 0.1 eV of the edge.", "The masses are averaged over magnetic domains.", "Spin–orbit coupling on its heavy atoms can change the masses markedly.", "The moments are held in their order, which a real crystal may have lost at 300 K. Another order, even of nearly the same energy, can halve or double a heavy mass.", "The remaining notes are on the crystal's structure and ground state.", "Nearly all the compounds of Po from which the hull is built are copies of like elements' compounds, so a missing competing phase is likelier than usual.", "Without spin–orbit coupling, the gap in r²SCAN+rVV10 of a compound of Pb, Bi or Po can be far wider than the real one, as it is in PbTe and Bi₂Te₃.", "With spin–orbit coupling a gap in r²SCAN+rVV10 is usually too narrow, so it needn't be nearer the real one than the gap without.", "r²SCAN+rVV10 can choose the wrong magnetic order, or give one to a crystal that really has none."], "values": {"electron_mass_mₑ": 1.0, "electron_masses_by_direction_mₑ": {"in the ab plane": 0.94, "along c": 1.2}, "electron_density_of_states_mass_mₑ": 1.4, "effective_density_of_conduction_states_at_300_K_per_cm3": 4.2e+19, "distance_to_the_next_conduction_band_of_its_spin_eV": 0.21, "hole_mass_mₑ": 0.87, "hole_masses_by_direction_mₑ": {"in the ab plane": 0.75, "along c": 1.3}, "hole_density_of_states_mass_mₑ": 1.1, "effective_density_of_valence_states_at_300_K_per_cm3": 2.7e+19, "distance_to_the_next_valence_band_of_its_spin_eV": 0.0}, "structure": {"cell": {"a": 4.543, "c": 7.745}, "sites": [["Gd", "2d", "1/3", "2/3", 0.2738], ["Po", "1a", 0, 0, 0], ["S", "2d", "1/3", "2/3", 0.6343]], "relaxed_in": "r²SCAN+rVV10", "starting_structure": "a guess, made by putting other elements into another crystal's structure, with its cell estimated from like compounds, by learned potentials and a fit to DFT's volumes"}, "ground_state": {"method": "r²SCAN+rVV10", "program": "dft", "energy_above_hull_meV_per_atom": 0, "magnetic_order": "antiferromagnetic"}, "notes_on_the_results": {"notes": ["The magnetic cell is twice as large as the crystal's primitive cell. That folds the bands, so the next band can be the same one, brought from another wavevector."]}, "run_times": {"this_property": ["r²SCAN+rVV10 single point with band energies, 7 runs (10 atoms, 160 k-points, spin-polarised): from 18 s (bands at 60 k-points) to 1.9 min (bands at 286 k-points) on 16 vCPUs, summing to 8.4 min.", "BoltzTraP2, band interpolation and Boltzmann transport (10 atoms, 26 bands, 829 irreducible k-points): 41 s on 4 vCPUs (AMD EPYC).", "Together these used 2.3 vCPU-hours."]}}